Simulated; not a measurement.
{"formula": "PrAlSi2", "space_group": "P-3m1", "property": "Seebeck coefficient against doping and temperature", "of": {"carriers": "electrons"}, "method": {"name": "Boltzmann equation at a constant relaxation time, on r²SCAN's bands with spin–orbit coupling", "program": "VASP 6.6.1 and BoltzTraP2 26.3.1", "known_error": "In our tests on six undoped semimetals at 300 K, it had the wrong sign in four, and missed the measured coefficients by 9 to 177 μV/K. In later tests with our DFT code on ScAs and WSi₂, whose bands overlap by over 1 eV, it had the right signs, and missed their small coefficients by up to 7 μV/K. Our only test on a doped crystal whose bands overlap by over 0.1 eV in r²SCAN was Cu₃SbSe₄, which is really a semiconductor, and there it missed measured coefficients by up to 340 μV/K."}, "notes": ["The bands are VASP's, with its own PAW files, since our DFT code can't give spin–orbit coupling with the PAW files that we made to hold 4f in the core. So their gap without the coupling can differ from the ground state's.", "Each mass is that of one parabolic band with as many electrons and the same conductivity or Seebeck coefficient. Those are of the electrons alone, and count the undoped crystal's own among them.", "The values without an axis are for grains of all orientations side by side.", "While one sign of carrier conducts, the coefficient depends on how the relaxation time changes with energy, and not on its length. The second set of values has scattering in proportion to the density of states, which in doped crystals missed measurements by more, nearly always falling short, and sometimes had the wrong sign. Among undoped semimetals it had the measured sign in CoSi, NbP, NbAs, TaAs and ScAs, but on r²SCAN's bands not in Fe₂VAl.", "Doping only moves the Fermi level in the static crystal's bands, which is crude at 10²¹ per cm³. Phonon drag and polarons are left out, and whether the crystal can be so doped or so heated isn't calculated.", "The remaining notes are on the crystal's structure and ground state.", "Pr is calculated as trivalent, with its 4f electrons held in the core, so their moment and levels are left out. Its PAW file is pslibrary's, regenerated with an added f projector that was set by agreement with VASP."], "caution": "Some of these results are doubtful; see the notes after them.", "structure": {"cell": {"a": 4.167, "c": 11.266}, "sites": [["Pr", "2c", 0, 0, 0.1814], ["Al", "2d", "1/3", "2/3", 0.4171], ["Si", "2d", "1/3", "2/3", 0.0051], ["Si", "2d", "1/3", "2/3", 0.6431]], "relaxed_in": "r²SCAN", "starting_structure": "a calculated one from the Materials Project"}, "values": {"seebeck_coefficient_microvolt_per_K": null}, "ground_state": {"method": "r²SCAN", "program": "our DFT code", "energy_above_hull_meV_per_atom": 27, "magnetic_order_without_4f_moments": "none"}, "notes_on_the_results": {"notes": ["The interpolation misses further points by about 30 meV, which is more than our check allows. So the figures are only a guide, and aren't counted as this crystal's values.", "The undoped crystal's own electrons and holes change the coefficient by 10 μV/K or more up to 10²¹ per cm³ at 300 K, up to 10²¹ at 600 K and up to 10²¹ at 900 K, and the second set's often at heavier doping and lower temperature too. Those values hang on the overlap, and on giving electrons and holes the same relaxation time. r²SCAN can close a real gap.", "The bands have an overlap of 1.92 eV, against an overlap of 1.97 eV without spin–orbit coupling. A narrow gap or an overlap can change much with the method, and these results with it. The 4f electrons of Pr are held in the core. That leaves out their moments, which would scatter the carriers, and their levels, which may lie in the gap and trap them.", "Within 0.3 eV of their bottom, the conduction bands have minima at A (one valley) and at Γ (one valley, 0.10 eV higher). Valleys with a barrier of under 15 meV between them count as one.", "BoltzTraP2 interpolated the bands from 736 k-points that symmetry leaves distinct, and misses further points in and around the overlap by about 30 meV.", "If the real crystal has a gap, even HSE06 may leave it too narrow or closed, since the structure was relaxed without one, which can move the bonds that set it.", "The undoped values hang on the overlap, and the coefficient above all on the assumption that electrons and holes have the same relaxation time. At 300, 600 and 900 K the two sets disagree even in its sign, so the bands alone don't settle it.", "The highest power factor is sought among the dopings of 10¹⁷ to 10²¹ per cm³ that give the coefficient the carriers' own sign, and leave the Fermi level within 0.5 eV of the overlap. At 900 K it is still rising at one of those limits. At 300, 600 and 900 K its coefficient is under 100 μV/K in size, so the carriers' own conduction of heat would leave a poor thermoelectric."]}, "run_times": {"this_property": ["VASP, r²SCAN single point, 2 runs (8 atoms): 19 s (36 k-points, light settings) and 2.2 min (400 k-points) on 4 vCPUs (Intel Xeon).", "VASP, r²SCAN single point with band energies (8 atoms, 400 k-points, bands at 122 k-points): 3.0 min on 16 vCPUs (AMD EPYC).", "VASP, r²SCAN+SOC single point with band energies, 4 runs (8 atoms, 400 k-points): from 17 min (bands at 31 k-points) to 32 min (bands at 263 k-points) on 16 vCPUs, summing to 1.8 h.", "BoltzTraP2, band interpolation and Boltzmann transport (8 atoms, 13 bands, 736 irreducible k-points): 26 s on 4 vCPUs (Intel Xeon).", "BoltzTraP2, band interpolation and search for valleys (8 atoms, 13 bands, 736 irreducible k-points): 20 s on 4 vCPUs (Intel Xeon).", "Together these used 30 vCPU-hours."]}}